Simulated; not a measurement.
{"material": "amorphous B₀.₉Dy₀.₁O₁.₅ on 4H-SiC", "family": "amorphous insulators on GaN and silicon carbide", "design": {"channel": "4H-SiC", "host": "B", "guest": "Dy", "share": 0.1, "nitrogen": 0}, "what": "one periodic stack of amorphous B₀.₉Dy₀.₁O₁.₅ and 4H-SiC(0001), with two interfaces", "formula": "Dy5B43C120H24O84Si120", "method": "Quenched from the melt with the learned potential PET-MAD, and partly relaxed in r²SCAN (our DFT code) with the channel's inner planes held. The barriers use this stack's line-up, HSE06 edges for the channel, and dielectric-dependent PBE0 edges for the vibrating glass. The channel is two mirrored halves, whose backs are capped with hydrogen and face each other across a gap.", "check_against_measurements": {"summary": "Barriers for holes were compared with 18 photoemission values from three groups, mostly of simple oxides on GaN. A change of insulator within one group's values was 0.63 eV off, against 1.03 eV for predicting no change, but among the metal oxides alone it was hardly better than predicting no change. Barriers for electrons failed the same check (1.6 eV off, no better than no change), and oxynitrides, the interface's own dipole and the other properties are unchecked.", "properties": {"barrier for holes": {"bar": "missed, with an error in a change of 0.63 eV, where 0.5 was allowed and predicting no change gives 1.03", "least_change_taken_as_resolved": "0.65 eV"}}, "failed": {"barrier for electrons": "an error in a change of 1.63 eV, against a bar of 0.50 and 1.60 for predicting no change"}}, "known_limit": "Against 12 measured cases on GaN and SiC, ten of this method's conduction edges were within about 0.8 eV, as often high as low. MgO's was about 3 eV too low, and that of an oxide of Al and Ti 1.5 eV too high. So a change in the barrier for electrons between insulators was no better than predicting none. Where our DFT code holds a lanthanide's 4f shell in the core, it uses pslibrary's PAW files with an added f projector. That projector was set by agreement with VASP, so a repeat in VASP isn't wholly independent.", "caveats": ["The learned potential treated Dy as Y. DFT has Dy with its 4f shell in the core, so the edges leave out any 4f levels.", "By our own rule, a cell is partly crystallised if its cations' strongest Bragg peak is over half a perfect crystal's. Glassy ones have 0.15 to 0.4 of it, and some lie between.", "The hybrid's gaps of these glasses can miss those of real films by about 2 eV either way. Silica's is 9.9 eV against a measured 8.9 (Afanas'ev and Stesmans, 2000), and MgO's barriers on GaN are 2.3 eV for holes and 0.1 for electrons, against a measured 1.2 and 2.8 (Supardan and colleagues, 2019)."], "quench_ps": 13.8, "partly_crystallised": false, "strongest_bragg_peak_of_the_cations": 0.131, "barriers_ev": {"electrons": 2.565, "holes": 3.552}, "r2scan_gap_at_one_k_point_ev": 2.662, "largest_force_left_ev_angstrom": 0.261, "structure_from_learned_potential": {"lattice_angstrom": [[9.228, 5.328, 0.0], [-9.228, 5.328, 0.0], [0.0, 0.0, 48.829]], "sites_fractional": [["Si", 0.0043, 0.5042, 0.5602], ["Si", 0.165, 0.8285, 0.5606], ["Si", 0.9944, 0.9972, 0.5614], ["Si", 0.1683, 0.3348, 0.5616], ["Si", 0.3385, 0.6723, 0.5598], ["Si", 0.3394, 0.1688, 0.5615], ["Si", 0.4999, 0.5036, 0.5608], ["Si", 0.6734, 0.8385, 0.5598], ["Si", 0.5002, 0.9952, 0.5604], ["Si", 0.6623, 0.3292, 0.5609], ["Si", 0.8318, 0.6634, 0.5608], ["Si", 0.8335, 0.1684, 0.5628], ["C", 0.17, 0.6678, 0.5469], ["C", 0.3327, 0.9982, 0.549], ["C", 0.1674, 0.1645, 0.5501], ["C", 0.3335, 0.5023, 0.5482], ["C", 0.5053, 0.8343, 0.5471], ["C", 0.5004, 0.3362, 0.5478], ["C", 0.6682, 0.6679, 0.5481], ["C", 0.8359, 0.0048, 0.5473], ["C", 0.665, 0.1647, 0.5486], ["C", 0.8318, 0.4966, 0.5487], ["C", 0.9992, 0.8318, 0.5486], ["C", 0.001, 0.3349, 0.549], ["Si", 0.1673, 0.6667, 0.509], ["Si", 0.333, 0.9996, 0.5099], ["Si", 0.1665, 0.166, 0.5103], ["Si", 0.3331, 0.5003, 0.5096], ["Si", 0.5013, 0.8337, 0.509], ["Si", 0.5, 0.3339, 0.5095], ["Si", 0.6669, 0.6668, 0.5095], ["Si", 0.8338, 0.0013, 0.5094], ["Si", 0.6665, 0.1661, 0.5099], ["Si", 0.8327, 0.499, 0.5098], ["Si", 0.9997, 0.8331, 0.5098], ["Si", 0.0, 0.3333, 0.5101], ["C", 0.1667, 0.5, 0.4969], ["C", 0.3333, 0.8333, 0.4969], ["C", 0.1667, 1.0, 0.4969], ["C", 0.3333, 0.3333, 0.4969], ["C", 0.5, 0.6667, 0.4969], ["C", 0.5, 0.1667, 0.4969], ["C", 0.6667, 0.5, 0.4969], ["C", 0.8333, 0.8333, 0.4969], ["C", 0.6667, 1.0, 0.4969], ["C", 0.8333, 0.3333, 0.4969], ["C", 0.0, 0.6667, 0.4969], ["C", 0.0, 0.1667, 0.4969], ["Si", 0.1667, 0.5, 0.4581], ["Si", 0.3333, 0.8333, 0.4581], ["Si", 0.1667, 1.0, 0.4581], ["Si", 0.3333, 0.3333, 0.4581], ["Si", 0.5, 0.6667, 0.4581], ["Si", 0.5, 0.1667, 0.4581], ["Si", 0.6667, 0.5, 0.4581], ["Si", 0.8333, 0.8333, 0.4581], ["Si", 0.6667, 1.0, 0.4581], ["Si", 0.8333, 0.3333, 0.4581], ["Si", 0.0, 0.6667, 0.4581], ["Si", 0.0, 0.1667, 0.4581], ["C", 0.1667, 0.6667, 0.4452], ["C", 0.3333, 0.0, 0.4452], ["C", 0.1667, 0.1667, 0.4452], ["C", 0.3333, 0.5, 0.4452], ["C", 0.5, 0.8333, 0.4452], ["C", 0.5, 0.3333, 0.4452], ["C", 0.6667, 0.6667, 0.4452], ["C", 0.8333, 0.0, 0.4452], ["C", 0.6667, 0.1667, 0.4452], ["C", 0.8333, 0.5, 0.4452], ["C", 0.0, 0.8333, 0.4452], ["C", 0.0, 0.3333, 0.4452], ["Si", 0.1667, 0.6667, 0.4065], ["Si", 0.3333, 0.0, 0.4065], ["Si", 0.1667, 0.1667, 0.4065], ["Si", 0.3333, 0.5, 0.4065], ["Si", 0.5, 0.8333, 0.4065], ["Si", 0.5, 0.3333, 0.4065], ["Si", 0.6667, 0.6667, 0.4065], ["Si", 0.8333, 0.0, 0.4065], ["Si", 0.6667, 0.1667, 0.4065], ["Si", 0.8333, 0.5, 0.4065], ["Si", 0.0, 0.8333, 0.4065], ["Si", 0.0, 0.3333, 0.4065], ["C", 1.0, 0.5, 0.3938], ["C", 0.1667, 0.8333, 0.3938], ["C", 0.0, 0.0, 0.3938], ["C", 0.1667, 0.3333, 0.3938], ["C", 0.3333, 0.6667, 0.3938], ["C", 0.3333, 0.1667, 0.3938], ["C", 0.5, 0.5, 0.3938], ["C", 0.6667, 0.8333, 0.3938], ["C", 0.5, 1.0, 0.3938], ["C", 0.6667, 0.3333, 0.3938], ["C", 0.8333, 0.6667, 0.3938], ["C", 0.8333, 0.1667, 0.3938], ["Si", 1.0, 0.5, 0.355], ["Si", 0.1667, 0.8333, 0.355], ["Si", 0.0, 0.0, 0.355], ["Si", 0.1667, 0.3333, 0.355], ["Si", 0.3333, 0.6667, 0.355], ["Si", 0.3333, 0.1667, 0.355], ["Si", 0.5, 0.5, 0.355], ["Si", 0.6667, 0.8333, 0.355], ["Si", 0.5, 1.0, 0.355], ["Si", 0.6667, 0.3333, 0.355], ["Si", 0.8333, 0.6667, 0.355], ["Si", 0.8333, 0.1667, 0.355], ["C", 0.1667, 0.6667, 0.3421], ["C", 0.3333, 0.0, 0.3421], ["C", 0.1667, 0.1667, 0.3421], ["C", 0.3333, 0.5, 0.3421], ["C", 0.5, 0.8333, 0.3421], ["C", 0.5, 0.3333, 0.3421], ["C", 0.6667, 0.6667, 0.3421], ["C", 0.8333, 0.0, 0.3421], ["C", 0.6667, 0.1667, 0.3421], ["C", 0.8333, 0.5, 0.3421], ["C", 0.0, 0.8333, 0.3421], ["C", 0.0, 0.3333, 0.3421], ["H", 0.1667, 0.6667, 0.3201], ["H", 0.3333, 0.0, 0.3201], ["H", 0.1667, 0.1667, 0.3201], ["H", 0.3333, 0.5, 0.3201], ["H", 0.5, 0.8333, 0.3201], ["H", 0.5, 0.3333, 0.3201], ["H", 0.6667, 0.6667, 0.3201], ["H", 0.8333, 0.0, 0.3201], ["H", 0.6667, 0.1667, 0.3201], ["H", 0.8333, 0.5, 0.3201], ["H", 0.0, 0.8333, 0.3201], ["H", 0.0, 0.3333, 0.3201], ["Si", 0.0003, 0.5098, 0.9996], ["Si", 0.1624, 0.8303, 1.0], ["Si", 0.9983, 0.9995, 0.9999], ["Si", 0.1649, 0.3419, 0.0007], ["Si", 0.3298, 0.6646, 0.0016], ["Si", 0.333, 0.1738, 0.9987], ["Si", 0.4908, 0.4933, 0.9996], ["Si", 0.6596, 0.8351, 0.0001], ["Si", 0.4972, 0.9971, 0.9994], ["Si", 0.6681, 0.3384, 0.0001], ["Si", 0.8247, 0.6609, 0.9997], ["Si", 0.8363, 0.1681, 0.9987], ["C", 0.1663, 0.6687, 0.014], ["C", 0.3307, 0.0025, 0.0105], ["C", 0.1644, 0.1705, 0.012], ["C", 0.3323, 0.5004, 0.0143], ["C", 0.4951, 0.8329, 0.0138], ["C", 0.4993, 0.3335, 0.0132], ["C", 0.6593, 0.6655, 0.0113], ["C", 0.831, 0.9999, 0.0125], ["C", 0.6662, 0.1671, 0.0111], ["C", 0.8328, 0.5018, 0.0138], ["C", 0.9947, 0.8303, 0.0123], ["C", 0.9965, 0.3381, 0.0121], ["Si", 0.1664, 0.6668, 0.052], ["Si", 0.333, 0.0007, 0.0507], ["Si", 0.1665, 0.1676, 0.0511], ["Si", 0.3335, 0.4999, 0.0522], ["Si", 0.4991, 0.8332, 0.0519], ["Si", 0.4998, 0.3334, 0.0516], ["Si", 0.6651, 0.6663, 0.051], ["Si", 0.8331, 0.0001, 0.0513], ["Si", 0.6669, 0.1668, 0.0508], ["Si", 0.8336, 0.5004, 0.0518], ["Si", 0.9987, 0.8323, 0.0512], ["Si", 0.999, 0.3343, 0.0512], ["C", 0.1667, 0.5, 0.0643], ["C", 0.3333, 0.8333, 0.0643], ["C", 0.1667, 1.0, 0.0643], ["C", 0.3333, 0.3333, 0.0643], ["C", 0.5, 0.6667, 0.0643], ["C", 0.5, 0.1667, 0.0643], ["C", 0.6667, 0.5, 0.0643], ["C", 0.8333, 0.8333, 0.0643], ["C", 0.6667, 1.0, 0.0643], ["C", 0.8333, 0.3333, 0.0643], ["C", 0.0, 0.6667, 0.0643], ["C", 0.0, 0.1667, 0.0643], ["Si", 0.1667, 0.5, 0.1031], ["Si", 0.3333, 0.8333, 0.1031], ["Si", 0.1667, 1.0, 0.1031], ["Si", 0.3333, 0.3333, 0.1031], ["Si", 0.5, 0.6667, 0.1031], ["Si", 0.5, 0.1667, 0.1031], ["Si", 0.6667, 0.5, 0.1031], ["Si", 0.8333, 0.8333, 0.1031], ["Si", 0.6667, 1.0, 0.1031], ["Si", 0.8333, 0.3333, 0.1031], ["Si", 0.0, 0.6667, 0.1031], ["Si", 0.0, 0.1667, 0.1031], ["C", 0.1667, 0.6667, 0.116], ["C", 0.3333, 0.0, 0.116], ["C", 0.1667, 0.1667, 0.116], ["C", 0.3333, 0.5, 0.116], ["C", 0.5, 0.8333, 0.116], ["C", 0.5, 0.3333, 0.116], ["C", 0.6667, 0.6667, 0.116], ["C", 0.8333, 0.0, 0.116], ["C", 0.6667, 0.1667, 0.116], ["C", 0.8333, 0.5, 0.116], ["C", 0.0, 0.8333, 0.116], ["C", 0.0, 0.3333, 0.116], ["Si", 0.1667, 0.6667, 0.1547], ["Si", 0.3333, 0.0, 0.1547], ["Si", 0.1667, 0.1667, 0.1547], ["Si", 0.3333, 0.5, 0.1547], ["Si", 0.5, 0.8333, 0.1547], ["Si", 0.5, 0.3333, 0.1547], ["Si", 0.6667, 0.6667, 0.1547], ["Si", 0.8333, 0.0, 0.1547], ["Si", 0.6667, 0.1667, 0.1547], ["Si", 0.8333, 0.5, 0.1547], ["Si", 0.0, 0.8333, 0.1547], ["Si", 0.0, 0.3333, 0.1547], ["C", 1.0, 0.5, 0.1675], ["C", 0.1667, 0.8333, 0.1675], ["C", 0.0, 0.0, 0.1675], ["C", 0.1667, 0.3333, 0.1675], ["C", 0.3333, 0.6667, 0.1675], ["C", 0.3333, 0.1667, 0.1675], ["C", 0.5, 0.5, 0.1675], ["C", 0.6667, 0.8333, 0.1675], ["C", 0.5, 1.0, 0.1675], ["C", 0.6667, 0.3333, 0.1675], ["C", 0.8333, 0.6667, 0.1675], ["C", 0.8333, 0.1667, 0.1675], ["Si", 1.0, 0.5, 0.2063], ["Si", 0.1667, 0.8333, 0.2063], ["Si", 0.0, 0.0, 0.2063], ["Si", 0.1667, 0.3333, 0.2063], ["Si", 0.3333, 0.6667, 0.2063], ["Si", 0.3333, 0.1667, 0.2063], ["Si", 0.5, 0.5, 0.2063], ["Si", 0.6667, 0.8333, 0.2063], ["Si", 0.5, 1.0, 0.2063], ["Si", 0.6667, 0.3333, 0.2063], ["Si", 0.8333, 0.6667, 0.2063], ["Si", 0.8333, 0.1667, 0.2063], ["C", 0.1667, 0.6667, 0.2192], ["C", 0.3333, 0.0, 0.2192], ["C", 0.1667, 0.1667, 0.2192], ["C", 0.3333, 0.5, 0.2192], ["C", 0.5, 0.8333, 0.2192], ["C", 0.5, 0.3333, 0.2192], ["C", 0.6667, 0.6667, 0.2192], ["C", 0.8333, 0.0, 0.2192], ["C", 0.6667, 0.1667, 0.2192], ["C", 0.8333, 0.5, 0.2192], ["C", 0.0, 0.8333, 0.2192], ["C", 0.0, 0.3333, 0.2192], ["H", 0.1667, 0.6667, 0.2411], ["H", 0.3333, 0.0, 0.2411], ["H", 0.1667, 0.1667, 0.2411], ["H", 0.3333, 0.5, 0.2411], ["H", 0.5, 0.8333, 0.2411], ["H", 0.5, 0.3333, 0.2411], ["H", 0.6667, 0.6667, 0.2411], ["H", 0.8333, 0.0, 0.2411], ["H", 0.6667, 0.1667, 0.2411], ["H", 0.8333, 0.5, 0.2411], ["H", 0.0, 0.8333, 0.2411], ["H", 0.0, 0.3333, 0.2411], ["O", 0.9113, 0.7052, 0.7374], ["O", 0.1759, 0.3801, 0.9678], ["O", 0.7435, 0.6678, 0.7012], ["O", 0.9253, 0.0635, 0.9279], ["O", 0.8142, 0.7989, 0.6288], ["O", 0.9152, 0.4553, 0.6637], ["O", 0.2001, 0.6789, 0.7351], ["B", 0.4882, 0.3269, 0.6508], ["B", 0.8658, 0.674, 0.7111], ["O", 0.4202, 0.2877, 0.6753], ["B", 0.3703, 0.3304, 0.9522], ["O", 0.1261, 0.4174, 0.8507], ["B", 0.7178, 0.4944, 0.9529], ["O", 0.6773, 0.0317, 0.8104], ["O", 0.9268, 0.4515, 0.7588], ["O", 0.1814, 0.3366, 0.5941], ["B", 0.1919, 0.7474, 0.7582], ["O", 0.0398, 0.9204, 0.9241], ["O", 0.1477, 0.3281, 0.8938], ["B", 0.3629, 0.3616, 0.6891], ["B", 0.4584, 0.6375, 0.695], ["B", 0.5528, 0.071, 0.6799], ["B", 0.0846, 0.6662, 0.6071], ["B", 0.9046, 0.0573, 0.6882], ["O", 0.695, 0.8484, 0.5934], ["O", 0.8586, 0.1664, 0.9656], ["O", 0.8956, 0.096, 0.6631], ["B", 0.4763, 0.9348, 0.6529], ["O", 0.8484, 0.6064, 0.7812], ["O", 0.6886, 0.3021, 0.7412], ["O", 0.3746, 0.1798, 0.5947], ["O", 0.073, 0.6603, 0.6349], ["O", 0.5884, 0.7621, 0.6906], ["O", 0.1531, 0.7991, 0.5941], ["B", 0.2243, 0.3326, 0.7603], ["B", 0.8307, 0.3219, 0.8619], ["B", 0.2373, 0.385, 0.9153], ["B", 0.8341, 0.6869, 0.7611], ["B", 0.9942, 0.7848, 0.9134], ["O", 0.9186, 0.7427, 0.89], ["O", 0.4466, 0.8624, 0.7291], ["O", 0.3389, 0.644, 0.7026], ["Dy", 0.2014, 0.5601, 0.819], ["O", 0.5992, 0.8277, 0.781], ["O", 0.3004, 0.2568, 0.7643], ["B", 0.9162, 0.4931, 0.6911], ["B", 0.8212, 0.6797, 0.6214], ["O", 0.2578, 0.5127, 0.927], ["B", 0.9592, 0.5481, 0.7821], ["O", 0.7992, 0.6296, 0.9665], ["O", 0.427, 0.6132, 0.8283], ["O", 0.5368, 0.4584, 0.6383], ["O", 0.2261, 0.2764, 0.6986], ["B", 0.5904, 0.1904, 0.7252], ["B", 0.1936, 0.3994, 0.6199], ["B", 0.7245, 0.7836, 0.6958], ["O", 0.4152, 0.9517, 0.6768], ["O", 0.0215, 0.6839, 0.9268], ["O", 0.4598, 0.4622, 0.9661], ["O", 0.8254, 0.5871, 0.6403], ["Dy", 0.7241, 0.5507, 0.8864], ["O", 0.3368, 0.2022, 0.9654], ["O", 0.0055, 0.9965, 0.9671], ["O", 0.6371, 0.3075, 0.5946], ["B", 0.4295, 0.9517, 0.7479], ["O", 0.3332, 0.4783, 0.6301], ["B", 0.604, 0.953, 0.7881], ["O", 0.487, 0.966, 0.5938], ["O", 0.7737, 0.4127, 0.8603], ["O", 0.7836, 0.2068, 0.8439], ["B", 0.9921, 0.9937, 0.9392], ["O", 0.7468, 0.7463, 0.763], ["B", 0.9409, 0.5733, 0.6466], ["O", 0.0812, 0.3769, 0.6341], ["B", 0.6048, 0.9462, 0.9545], ["B", 0.4232, 0.833, 0.6067], ["B", 0.4544, 0.4849, 0.6203], ["O", 0.2429, 0.7746, 0.8343], ["O", 0.5329, 0.0032, 0.7719], ["O", 0.9307, 0.3363, 0.8814], ["O", 0.0111, 0.5452, 0.9662], ["O", 0.9576, 0.9695, 0.5945], ["O", 0.6858, 0.0213, 0.9323], ["B", 0.3699, 0.3642, 0.786], ["B", 0.8235, 0.8795, 0.6059], ["O", 0.2864, 0.0151, 0.8168], ["B", 0.8276, 0.0872, 0.9414], ["O", 0.4811, 0.3717, 0.7987], ["O", 0.6783, 0.4885, 0.9272], ["O", 0.9769, 0.1562, 0.7095], ["O", 0.1406, 0.3274, 0.7402], ["B", 0.8402, 0.3886, 0.7378], ["O", 0.4597, 0.0968, 0.7367], ["O", 0.503, 0.514, 0.5938], ["O", 0.5071, 0.9787, 0.966], ["O", 0.6072, 0.5569, 0.849], ["O", 0.8291, 0.6529, 0.5941], ["O", 0.6276, 0.2297, 0.8107], ["O", 0.5036, 0.2248, 0.6361], ["O", 0.8301, 0.1703, 0.5954], ["O", 0.6234, 0.1737, 0.6987], ["B", 0.5062, 0.2369, 0.608], ["O", 0.355, 0.7022, 0.5931], ["O", 0.6561, 0.6709, 0.8077], ["O", 0.9408, 0.631, 0.6942], ["O", 0.8891, 0.3969, 0.7111], ["O", 0.3182, 0.6449, 0.9682], ["O", 0.2879, 0.8941, 0.761], ["O", 0.8433, 0.9159, 0.6969], ["B", 0.1139, 0.2531, 0.7151], ["O", 0.4481, 0.5062, 0.6916], ["B", 0.2516, 0.5146, 0.9546], ["B", 0.6674, 0.7497, 0.7851], ["B", 0.0694, 0.3624, 0.8753], ["Dy", 0.7226, 0.4713, 0.8183], ["O", 0.1477, 0.807, 0.9668], ["B", 0.5509, 0.6143, 0.8301], ["B", 0.2604, 0.893, 0.8258], ["O", 0.3132, 0.322, 0.9266], ["O", 0.28, 0.4284, 0.7832], ["Dy", 0.434, 0.143, 0.7837], ["O", 0.0197, 0.5352, 0.5934], ["O", 0.108, 0.6736, 0.7799], ["O", 0.6449, 0.853, 0.9669], ["O", 0.6166, 0.0597, 0.6549], ["B", 0.6954, 0.1599, 0.8216], ["B", 0.06, 0.6795, 0.9531], ["O", 0.4194, 0.8282, 0.6346], ["B", 0.3302, 0.7331, 0.7217], ["O", 0.6776, 0.3654, 0.9671], ["O", 0.942, 0.4881, 0.8083], ["Dy", 0.86, 0.2336, 0.638]]}, "structure_after_r2scan": {"lattice_angstrom": [[9.228, 5.328, 0.0], [-9.228, 5.328, 0.0], [0.0, 0.0, 48.829]], "sites_fractional": [["Si", 0.0033, 0.5033, 0.5604], ["Si", 0.164, 0.8283, 0.5606], ["Si", 0.9936, 0.9971, 0.5614], ["Si", 0.1674, 0.3346, 0.5619], ["Si", 0.3372, 0.6715, 0.5601], ["Si", 0.337, 0.1674, 0.5612], ["Si", 0.4992, 0.5028, 0.5609], ["Si", 0.6719, 0.8378, 0.5599], ["Si", 0.499, 0.9946, 0.5604], ["Si", 0.6607, 0.3274, 0.5612], ["Si", 0.8308, 0.6629, 0.5614], ["Si", 0.8334, 0.1682, 0.563], ["C", 0.169, 0.6671, 0.5471], ["C", 0.3318, 0.9976, 0.5489], ["C", 0.1662, 0.1645, 0.5502], ["C", 0.3328, 0.5017, 0.5485], ["C", 0.504, 0.8335, 0.5473], ["C", 0.4994, 0.3356, 0.548], ["C", 0.6674, 0.6673, 0.5484], ["C", 0.8347, 0.0043, 0.5475], ["C", 0.6647, 0.164, 0.5488], ["C", 0.8306, 0.496, 0.5493], ["C", 0.9982, 0.8313, 0.5489], ["C", 0.0006, 0.3346, 0.5492], ["Si", 0.1672, 0.6665, 0.5091], ["Si", 0.3328, 0.9994, 0.5098], ["Si", 0.1663, 0.1659, 0.5103], ["Si", 0.3329, 0.5004, 0.5098], ["Si", 0.5011, 0.8335, 0.5091], ["Si", 0.5, 0.3339, 0.5096], ["Si", 0.6669, 0.6667, 0.5097], ["Si", 0.8336, 0.0013, 0.5095], ["Si", 0.6665, 0.1659, 0.51], ["Si", 0.8323, 0.4988, 0.51], ["Si", 0.9994, 0.8329, 0.5099], ["Si", 1.0, 0.3334, 0.5102], ["C", 0.1667, 0.5, 0.4969], ["C", 0.3333, 0.8333, 0.4969], ["C", 0.1667, 1.0, 0.4969], ["C", 0.3333, 0.3333, 0.4969], ["C", 0.5, 0.6667, 0.4969], ["C", 0.5, 0.1667, 0.4969], ["C", 0.6667, 0.5, 0.4969], ["C", 0.8333, 0.8333, 0.4969], ["C", 0.6667, 1.0, 0.4969], ["C", 0.8333, 0.3333, 0.4969], ["C", 0.0, 0.6667, 0.4969], ["C", 0.0, 0.1667, 0.4969], ["Si", 0.1667, 0.5, 0.4581], ["Si", 0.3333, 0.8333, 0.4581], ["Si", 0.1667, 1.0, 0.4581], ["Si", 0.3333, 0.3333, 0.4581], ["Si", 0.5, 0.6667, 0.4581], ["Si", 0.5, 0.1667, 0.4581], ["Si", 0.6667, 0.5, 0.4581], ["Si", 0.8333, 0.8333, 0.4581], ["Si", 0.6667, 1.0, 0.4581], ["Si", 0.8333, 0.3333, 0.4581], ["Si", 0.0, 0.6667, 0.4581], ["Si", 0.0, 0.1667, 0.4581], ["C", 0.1667, 0.6667, 0.4452], ["C", 0.3333, 0.0, 0.4452], ["C", 0.1667, 0.1667, 0.4452], ["C", 0.3333, 0.5, 0.4452], ["C", 0.5, 0.8333, 0.4452], ["C", 0.5, 0.3333, 0.4452], ["C", 0.6667, 0.6667, 0.4452], ["C", 0.8333, 0.0, 0.4452], ["C", 0.6667, 0.1667, 0.4452], ["C", 0.8333, 0.5, 0.4452], ["C", 0.0, 0.8333, 0.4452], ["C", 0.0, 0.3333, 0.4452], ["Si", 0.1667, 0.6667, 0.4065], ["Si", 0.3333, 0.0, 0.4065], ["Si", 0.1667, 0.1667, 0.4065], ["Si", 0.3333, 0.5, 0.4065], ["Si", 0.5, 0.8333, 0.4065], ["Si", 0.5, 0.3333, 0.4065], ["Si", 0.6667, 0.6667, 0.4065], ["Si", 0.8333, 0.0, 0.4065], ["Si", 0.6667, 0.1667, 0.4065], ["Si", 0.8333, 0.5, 0.4065], ["Si", 0.0, 0.8333, 0.4065], ["Si", 0.0, 0.3333, 0.4065], ["C", 1.0, 0.5, 0.3938], ["C", 0.1667, 0.8333, 0.3938], ["C", 0.0, 0.0, 0.3938], ["C", 0.1667, 0.3333, 0.3938], ["C", 0.3333, 0.6667, 0.3938], ["C", 0.3333, 0.1667, 0.3938], ["C", 0.5, 0.5, 0.3938], ["C", 0.6667, 0.8333, 0.3938], ["C", 0.5, 1.0, 0.3938], ["C", 0.6667, 0.3333, 0.3938], ["C", 0.8333, 0.6667, 0.3938], ["C", 0.8333, 0.1667, 0.3938], ["Si", 1.0, 0.5, 0.355], ["Si", 0.1667, 0.8333, 0.355], ["Si", 0.0, 0.0, 0.355], ["Si", 0.1667, 0.3333, 0.355], ["Si", 0.3333, 0.6667, 0.355], ["Si", 0.3333, 0.1667, 0.355], ["Si", 0.5, 0.5, 0.355], ["Si", 0.6667, 0.8333, 0.355], ["Si", 0.5, 1.0, 0.355], ["Si", 0.6667, 0.3333, 0.355], ["Si", 0.8333, 0.6667, 0.355], ["Si", 0.8333, 0.1667, 0.355], ["C", 0.1667, 0.6667, 0.3421], ["C", 0.3333, 0.0, 0.3421], ["C", 0.1667, 0.1667, 0.3421], ["C", 0.3333, 0.5, 0.3421], ["C", 0.5, 0.8333, 0.3421], ["C", 0.5, 0.3333, 0.3421], ["C", 0.6667, 0.6667, 0.3421], ["C", 0.8333, 0.0, 0.3421], ["C", 0.6667, 0.1667, 0.3421], ["C", 0.8333, 0.5, 0.3421], ["C", 0.0, 0.8333, 0.3421], ["C", 0.0, 0.3333, 0.3421], ["H", 0.1667, 0.6667, 0.3201], ["H", 0.3333, 0.0, 0.3201], ["H", 0.1667, 0.1667, 0.3201], ["H", 0.3333, 0.5, 0.3201], ["H", 0.5, 0.8333, 0.3201], ["H", 0.5, 0.3333, 0.3201], ["H", 0.6667, 0.6667, 0.3201], ["H", 0.8333, 0.0, 0.3201], ["H", 0.6667, 0.1667, 0.3201], ["H", 0.8333, 0.5, 0.3201], ["H", 0.0, 0.8333, 0.3201], ["H", 0.0, 0.3333, 0.3201], ["Si", 0.0015, 0.5083, 0.9998], ["Si", 0.1636, 0.8292, 0.0002], ["Si", 0.9993, 0.9982, 0.0], ["Si", 0.1666, 0.339, 0.0007], ["Si", 0.3304, 0.6621, 0.0014], ["Si", 0.3353, 0.1716, 0.9999], ["Si", 0.4942, 0.4929, 0.0006], ["Si", 0.6611, 0.8342, 0.0003], ["Si", 0.4984, 0.9959, 0.9995], ["Si", 0.6693, 0.3375, 0.0004], ["Si", 0.8267, 0.6605, 0.9999], ["Si", 0.8375, 0.1671, 0.9989], ["C", 0.1678, 0.6674, 0.014], ["C", 0.3319, 0.0005, 0.0109], ["C", 0.1655, 0.1684, 0.0122], ["C", 0.3335, 0.499, 0.0144], ["C", 0.4955, 0.8309, 0.0137], ["C", 0.5014, 0.3325, 0.0139], ["C", 0.6617, 0.6657, 0.0116], ["C", 0.8325, 0.999, 0.0126], ["C", 0.6673, 0.1663, 0.0111], ["C", 0.8342, 0.5008, 0.0139], ["C", 0.9962, 0.8299, 0.0124], ["C", 0.9984, 0.337, 0.012], ["Si", 0.1666, 0.6666, 0.0519], ["Si", 0.3332, 0.0001, 0.0509], ["Si", 0.1665, 0.1673, 0.0512], ["Si", 0.3336, 0.4998, 0.0522], ["Si", 0.4988, 0.8326, 0.0518], ["Si", 0.5003, 0.3332, 0.0519], ["Si", 0.6655, 0.6664, 0.0511], ["Si", 0.8331, 0.9998, 0.0513], ["Si", 0.667, 0.1667, 0.0508], ["Si", 0.8339, 0.5002, 0.0518], ["Si", 0.9988, 0.832, 0.0513], ["Si", 0.9993, 0.3342, 0.0512], ["C", 0.1667, 0.5, 0.0643], ["C", 0.3333, 0.8333, 0.0643], ["C", 0.1667, 1.0, 0.0643], ["C", 0.3333, 0.3333, 0.0643], ["C", 0.5, 0.6667, 0.0643], ["C", 0.5, 0.1667, 0.0643], ["C", 0.6667, 0.5, 0.0643], ["C", 0.8333, 0.8333, 0.0643], ["C", 0.6667, 1.0, 0.0643], ["C", 0.8333, 0.3333, 0.0643], ["C", 0.0, 0.6667, 0.0643], ["C", 0.0, 0.1667, 0.0643], ["Si", 0.1667, 0.5, 0.1031], ["Si", 0.3333, 0.8333, 0.1031], ["Si", 0.1667, 1.0, 0.1031], ["Si", 0.3333, 0.3333, 0.1031], ["Si", 0.5, 0.6667, 0.1031], ["Si", 0.5, 0.1667, 0.1031], ["Si", 0.6667, 0.5, 0.1031], ["Si", 0.8333, 0.8333, 0.1031], ["Si", 0.6667, 1.0, 0.1031], ["Si", 0.8333, 0.3333, 0.1031], ["Si", 0.0, 0.6667, 0.1031], ["Si", 0.0, 0.1667, 0.1031], ["C", 0.1667, 0.6667, 0.116], ["C", 0.3333, 0.0, 0.116], ["C", 0.1667, 0.1667, 0.116], ["C", 0.3333, 0.5, 0.116], ["C", 0.5, 0.8333, 0.116], ["C", 0.5, 0.3333, 0.116], ["C", 0.6667, 0.6667, 0.116], ["C", 0.8333, 0.0, 0.116], ["C", 0.6667, 0.1667, 0.116], ["C", 0.8333, 0.5, 0.116], ["C", 0.0, 0.8333, 0.116], ["C", 0.0, 0.3333, 0.116], ["Si", 0.1667, 0.6667, 0.1547], ["Si", 0.3333, 0.0, 0.1547], ["Si", 0.1667, 0.1667, 0.1547], ["Si", 0.3333, 0.5, 0.1547], ["Si", 0.5, 0.8333, 0.1547], ["Si", 0.5, 0.3333, 0.1547], ["Si", 0.6667, 0.6667, 0.1547], ["Si", 0.8333, 0.0, 0.1547], ["Si", 0.6667, 0.1667, 0.1547], ["Si", 0.8333, 0.5, 0.1547], ["Si", 0.0, 0.8333, 0.1547], ["Si", 0.0, 0.3333, 0.1547], ["C", 1.0, 0.5, 0.1675], ["C", 0.1667, 0.8333, 0.1675], ["C", 0.0, 0.0, 0.1675], ["C", 0.1667, 0.3333, 0.1675], ["C", 0.3333, 0.6667, 0.1675], ["C", 0.3333, 0.1667, 0.1675], ["C", 0.5, 0.5, 0.1675], ["C", 0.6667, 0.8333, 0.1675], ["C", 0.5, 1.0, 0.1675], ["C", 0.6667, 0.3333, 0.1675], ["C", 0.8333, 0.6667, 0.1675], ["C", 0.8333, 0.1667, 0.1675], ["Si", 1.0, 0.5, 0.2063], ["Si", 0.1667, 0.8333, 0.2063], ["Si", 0.0, 0.0, 0.2063], ["Si", 0.1667, 0.3333, 0.2063], ["Si", 0.3333, 0.6667, 0.2063], ["Si", 0.3333, 0.1667, 0.2063], ["Si", 0.5, 0.5, 0.2063], ["Si", 0.6667, 0.8333, 0.2063], ["Si", 0.5, 1.0, 0.2063], ["Si", 0.6667, 0.3333, 0.2063], ["Si", 0.8333, 0.6667, 0.2063], ["Si", 0.8333, 0.1667, 0.2063], ["C", 0.1667, 0.6667, 0.2192], ["C", 0.3333, 0.0, 0.2192], ["C", 0.1667, 0.1667, 0.2192], ["C", 0.3333, 0.5, 0.2192], ["C", 0.5, 0.8333, 0.2192], ["C", 0.5, 0.3333, 0.2192], ["C", 0.6667, 0.6667, 0.2192], ["C", 0.8333, 0.0, 0.2192], ["C", 0.6667, 0.1667, 0.2192], ["C", 0.8333, 0.5, 0.2192], ["C", 0.0, 0.8333, 0.2192], ["C", 0.0, 0.3333, 0.2192], ["H", 0.1667, 0.6667, 0.2411], ["H", 0.3333, 0.0, 0.2411], ["H", 0.1667, 0.1667, 0.2411], ["H", 0.3333, 0.5, 0.2411], ["H", 0.5, 0.8333, 0.2411], ["H", 0.5, 0.3333, 0.2411], ["H", 0.6667, 0.6667, 0.2411], ["H", 0.8333, 0.0, 0.2411], ["H", 0.6667, 0.1667, 0.2411], ["H", 0.8333, 0.5, 0.2411], ["H", 0.0, 0.8333, 0.2411], ["H", 0.0, 0.3333, 0.2411], ["O", 0.0158, 0.7301, 0.7418], ["O", 0.1812, 0.3729, 0.9676], ["O", 0.8362, 0.7009, 0.7093], ["O", 0.9282, 0.0626, 0.928], ["O", 0.8144, 0.8032, 0.6289], ["O", 0.9157, 0.459, 0.6637], ["O", 0.2738, 0.6628, 0.7365], ["B", 0.4853, 0.309, 0.6501], ["B", 0.9581, 0.697, 0.7161], ["O", 0.4273, 0.2796, 0.6757], ["B", 0.3893, 0.3287, 0.9536], ["O", 0.1577, 0.3633, 0.8459], ["B", 0.7269, 0.4949, 0.9529], ["O", 0.7445, 0.0228, 0.8136], ["O", 0.9791, 0.4447, 0.756], ["O", 0.1778, 0.336, 0.5946], ["B", 0.2591, 0.7209, 0.7605], ["O", 0.044, 0.9201, 0.9244], ["O", 0.2063, 0.3298, 0.8911], ["B", 0.4216, 0.3806, 0.6924], ["B", 0.5462, 0.6496, 0.6963], ["B", 0.5698, 0.0559, 0.6824], ["B", 0.0848, 0.6665, 0.607], ["B", 0.9572, 0.0731, 0.6849], ["O", 0.6932, 0.849, 0.5936], ["O", 0.8607, 0.1652, 0.9657], ["O", 0.8925, 0.0868, 0.663], ["B", 0.4788, 0.9291, 0.6543], ["O", 0.9236, 0.6031, 0.7829], ["O", 0.7339, 0.2845, 0.7434], ["O", 0.3684, 0.1754, 0.5945], ["O", 0.0729, 0.6625, 0.6348], ["O", 0.6746, 0.7765, 0.6941], ["O", 0.153, 0.7993, 0.5941], ["B", 0.2387, 0.2584, 0.7646], ["B", 0.8895, 0.3239, 0.8623], ["B", 0.2726, 0.384, 0.9151], ["B", 0.9321, 0.7047, 0.765], ["B", 0.0062, 0.7881, 0.913], ["O", 0.941, 0.7481, 0.8885], ["O", 0.517, 0.8564, 0.7318], ["O", 0.4216, 0.6496, 0.7028], ["Dy", 0.2441, 0.5207, 0.8169], ["O", 0.6796, 0.8255, 0.7836], ["O", 0.316, 0.1866, 0.7708], ["B", 0.9505, 0.4955, 0.691], ["B", 0.8226, 0.6845, 0.6221], ["O", 0.2739, 0.5025, 0.927], ["B", 0.0137, 0.5244, 0.7817], ["O", 0.8036, 0.6295, 0.9667], ["O", 0.4741, 0.5845, 0.8248], ["O", 0.5346, 0.4378, 0.6366], ["O", 0.3136, 0.3372, 0.7112], ["B", 0.6292, 0.1731, 0.7284], ["B", 0.1936, 0.3933, 0.6208], ["B", 0.8139, 0.8078, 0.699], ["O", 0.432, 0.9354, 0.6808], ["O", 0.0278, 0.6838, 0.9268], ["O", 0.4706, 0.4617, 0.967], ["O", 0.8292, 0.5976, 0.6421], ["Dy", 0.7653, 0.5401, 0.8861], ["O", 0.3471, 0.1993, 0.9667], ["O", 0.0056, 0.9934, 0.9673], ["O", 0.6315, 0.3004, 0.5949], ["B", 0.494, 0.936, 0.7518], ["O", 0.3332, 0.4643, 0.6312], ["B", 0.6764, 0.9461, 0.7908], ["O", 0.4846, 0.9664, 0.5941], ["O", 0.8307, 0.4126, 0.8597], ["O", 0.837, 0.1984, 0.8472], ["B", 0.9941, 0.992, 0.9394], ["O", 0.859, 0.7779, 0.7689], ["B", 0.9424, 0.5775, 0.6469], ["O", 0.0833, 0.3731, 0.6358], ["B", 0.6062, 0.9454, 0.9547], ["B", 0.4196, 0.8339, 0.6069], ["B", 0.4534, 0.4736, 0.6201], ["O", 0.2759, 0.7177, 0.8391], ["O", 0.6, 0.9915, 0.775], ["O", 0.9981, 0.3535, 0.8807], ["O", 0.0127, 0.5438, 0.9663], ["O", 0.957, 0.9716, 0.5946], ["O", 0.6882, 0.0205, 0.9325], ["B", 0.4003, 0.3154, 0.7876], ["B", 0.8227, 0.8821, 0.6058], ["O", 0.348, 0.9697, 0.8236], ["B", 0.8299, 0.086, 0.9417], ["O", 0.5217, 0.3382, 0.7985], ["O", 0.6984, 0.49, 0.9264], ["O", 0.0631, 0.1945, 0.6989], ["O", 0.1404, 0.231, 0.7455], ["B", 0.881, 0.3766, 0.7369], ["O", 0.5061, 0.0761, 0.7419], ["O", 0.5022, 0.5153, 0.5941], ["O", 0.5084, 0.9778, 0.9662], ["O", 0.6501, 0.5298, 0.8472], ["O", 0.8289, 0.6524, 0.595], ["O", 0.6759, 0.208, 0.8138], ["O", 0.4921, 0.2025, 0.6357], ["O", 0.8319, 0.1708, 0.5957], ["O", 0.6474, 0.1574, 0.701], ["B", 0.4991, 0.2249, 0.6076], ["O", 0.3529, 0.7023, 0.5937], ["O", 0.707, 0.6396, 0.8055], ["O", 0.0115, 0.6394, 0.6973], ["O", 0.9139, 0.3883, 0.7093], ["O", 0.3185, 0.6371, 0.9679], ["O", 0.3534, 0.8651, 0.766], ["O", 0.9305, 0.9419, 0.6962], ["B", 0.1696, 0.2491, 0.7172], ["O", 0.5368, 0.5187, 0.6916], ["B", 0.259, 0.5063, 0.9545], ["B", 0.7481, 0.7481, 0.7869], ["B", 0.1205, 0.3481, 0.8725], ["Dy", 0.7736, 0.4505, 0.8174], ["O", 0.1501, 0.8055, 0.9671], ["B", 0.597, 0.5846, 0.8276], ["B", 0.3093, 0.843, 0.8318], ["O", 0.3445, 0.3216, 0.9272], ["O", 0.3075, 0.375, 0.7837], ["Dy", 0.4756, 0.1038, 0.7896], ["O", 0.0201, 0.5341, 0.5938], ["O", 0.1717, 0.6375, 0.7811], ["O", 0.6472, 0.8531, 0.9671], ["O", 0.62, 0.0536, 0.6555], ["B", 0.7526, 0.1468, 0.8246], ["B", 0.0637, 0.6782, 0.9534], ["O", 0.4135, 0.8299, 0.635], ["B", 0.4049, 0.7274, 0.723], ["O", 0.6801, 0.3655, 0.9673], ["O", 0.985, 0.4498, 0.8064], ["Dy", 0.8618, 0.2302, 0.6381]]}, "definitions": "The barrier for holes is the channel's valence edge less the insulator's, and that for electrons is the insulator's conduction edge less the channel's. By our own rule, the glass's valence edge passes over one filled level for every 20 anions, which in oxides usually puts it 0.2 to 0.7 eV under the highest, and with nitrogen can put it further. Its conduction edge passes over up to as many empty levels that are spread over fewer than ten atoms.", "run_times": ["r²SCAN and HSE06 on the channel's crystal in our DFT code (8 atoms): 8 s on 16 vCPUs (Intel Xeon).", "melt, quench and vibrations of the glass with PET-MAD, 6 runs (125 atoms): 2,662 to 3,366 s each on 4 vCPUs (AMD EPYC).", "r²SCAN relaxation of the glass in our DFT code, 6 runs (125 atoms): 590 to 1,026 s each on 16 vCPUs (Intel Xeon).", "levels of the glass in our DFT code, once with HSE06 and twice with dielectric-dependent PBE0, 6 runs (125 atoms): 305 to 611 s each on 16 vCPUs (Intel Xeon).", "melt and quench of the insulator on the channel with PET-MAD, 10 runs (300 atoms): 1,285 to 2,053 s each on 16 vCPUs (AMD EPYC).", "r²SCAN relaxation of the stack in our DFT code, 10 runs (396 atoms): 357 to 697 s each on 16 vCPUs (Intel Xeon)."]}